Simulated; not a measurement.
{"formula": "CaIr2", "space_group": "Fd-3m", "property": "relaxed structure and formation energy", "method": {"name": "r²SCAN", "program": "our DFT code", "known_error": "On alloys and other crystals with few anions or none in our tests, it missed measured formation enthalpies by 0.05 eV per atom and volumes by 1.5% on average. Its competing phases and elements may have used any of our builds. Put on one zero, their energies agreed within 0.13 meV per atom in nine of ten, but about one magnetic run in fifty ended in another state."}, "notes": ["A learned potential took the relaxation's first steps, and DFT finished it. No distortion of lower symmetry was looked for, except any that an order of spins or orbitals brings, so the crystal may be unstable against one.", "The values with spin–orbit coupling rest on a further run, with no atom moved and the spins started along c. All the others leave it out. In our tests on six compounds, our DFT code and VASP differed by 0.01 eV per atom on average in the coupling's effect on the formation energy.", "The hull is built from a list of measured and predicted phases of these elements, in the same method. Most of those were relaxed by a learned potential and then loosely by DFT, which in a few left the potential's cell as it was.", "In our tests the cohesive energies of 22 transition metals missed by 0.4 eV per atom on average, and a compound carries its elements' errors in proportion.", "The states at the Fermi level are averaged over about 0.1 eV.", "The formation energy is relative to fcc Ca and fcc Ir.", "A real form can lie above another if it is made at high pressure or temperature. DFT can also misrank two forms, as r²SCAN puts rutile above anatase, and hcp Co above bcc."], "caution": "Some of these results are doubtful; see the notes after them.", "values": {"formation_energy_eV_per_atom": -0.524, "energy_above_hull_meV_per_atom": 21, "cohesive_energy_eV_per_atom": 5.97, "band_gap_eV": 0.0, "states_at_fermi_level_per_eV_per_atom": 0.61, "unenhanced_sommerfeld_coefficient_mJ_per_K2_per_mol_of_atoms": 1.44, "density_g_per_cm3": 13.21, "volume_Å3_per_atom": 17.79, "magnetic_order": "ferromagnetic", "kind_of_order_is_decided_in_this_method": true, "net_moment_μB_per_formula_unit": 0.45, "formation_energy_with_spin_orbit_eV_per_atom": -0.534, "band_gap_with_spin_orbit_eV": 0.0, "states_at_fermi_level_with_spin_orbit_per_eV_per_atom": 0.9, "dimensions_of_bonding": 3, "is_polar": false, "nearest_neighbours_Å": {"Ir–Ir": 2.66, "Ca–Ir": 3.12}, "neighbours": {"Ca": "12 Ir at 3.12 Å and 4 Ca at 3.26 Å", "Ir": "6 Ir at 2.66 Å and 6 Ca at 3.12 Å [icosahedron]"}, "lowest_mixture_of_other_formulas": [{"formula": "Ca2Ir3", "space_group": "C2/m", "share_of_atoms": 0.833, "formation_energy_eV_per_atom": -0.443, "structure_is_by_analogy": true}, {"formula": "Ir", "share_of_atoms": 0.167}], "energy_above_that_mixture_meV_per_atom": -155}, "measured": ["The measured superconducting critical temperature is 5.8 K, by specific heat, on a polycrystal (Haldolaarachchige et al., arXiv:1503.02744, 2015).", "Measured: band gap 0 eV (C15, a metal, no gap)."], "structure": {"origin_choice": 2, "cell": {"a": 7.53}, "sites": [["Ca", "8a", 0.125, 0.125, 0.125], ["Ir", "16d", 0.5, 0.5, 0.5]], "relaxed_in": "r²SCAN", "before_relaxation": {"source": "a calculated one from the Materials Project", "space_group": "Fd-3m", "origin_choice": 2, "cell": {"a": 7.542}, "sites": [["Ca", "8a", 0.125, 0.125, 0.125], ["Ir", "16d", 0.5, 0.5, 0.5]]}}, "notes_on_the_results": {"notes": ["The crystal lies 21 meV per atom above another structure of this formula, one built by analogy with a form of MgIr₂, in space group P6_3/mmc. That structure has a formation energy of −0.545 eV per atom and 17.7 Å³ per atom, and is listed with 12 atoms in its primitive cell. On its own mesh of k-points, that structure's gap is zero in r²SCAN.", "The relaxed crystal is itself among the listed phases, one from the Materials Project, and the Materials Project or the COD lists a sample in its space group.", "DFT often gives a metal weak moments that the real one lacks, so this one's may not be real.", "Spin–orbit coupling's change in the states at the Fermi level is so large that it may come from a sharp peak in the density of states, and is then unreliable.", "Spin–orbit coupling takes its largest spin moment from 0.22 to 0.10 μB."]}, "run_times": {"relaxation_and_ground_state": ["Our DFT code, r²SCAN single point, 11 runs: from 4 s (6 atoms, 432 k-points, light settings) to 23 s (12 atoms, 256 k-points, spin-polarised, light settings) on 4 vCPUs (AMD EPYC), summing to 2.1 min.", "Our DFT code, r²SCAN relaxation (6 atoms, 7×7×7 k-mesh, spin-polarised, 4 steps): 8 s on 4 vCPUs (AMD EPYC).", "Our DFT code, r²SCAN single point with band energies (6 atoms, 1,024 k-points, bands at 83 k-points, spin-polarised): 14 s on 4 vCPUs (AMD EPYC).", "Our DFT code, r²SCAN single point with density of states (6 atoms, 6×6×6 k-mesh, 12×12×12 k-mesh for the density of states, spin-polarised): 8 s on 4 vCPUs (AMD EPYC).", "Our DFT code, r²SCAN+SOC single point with density of states (6 atoms, 6×6×6 k-mesh, 12×12×12 k-mesh for the density of states): 50 s on 16 vCPUs (AMD EPYC).", "Together these used 24 vCPU-minutes."]}}